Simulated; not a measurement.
{"film": "amorphous In–Ga oxide (In:Ga = 2:1)", "defect": "two H in an oxygen vacancy", "method": "Plane-wave PAW DFT in VASP 6.6.1, with the potentials In_d, Ga_d_GW, Zn, O and H, at 450 eV, in a periodic amorphous cell of about 72 metal atoms, made self-consistent at the one k-point (¼, ¼, ¼). Each run begins with a rough one in PBEsol, which in a charged cell gives a BRMIX warning, as it starts from neutral atoms. Every run is a single point at a structure that r²SCAN relaxed in our DFT code, in a cell that a learned potential had quenched. A defect's structure is a minimum from a search about one site. It needn't be the lowest there, nor its charge the stable one. The cell has one defect for about 100 O, and a uniform background cancels any charge. Its O are matched to the perfect film's by the least movement, which also names any vacant site, and a distance from the defect is from the nearest of that site and its H. r²SCAN and LAK are meta-GGAs, and HSE06 is a screened hybrid. A shift is a core electron's binding energy, as XPS sees it, less its element's mean in the perfect cell. An initial-state shift has no hole, and is that of the depth of r²SCAN's 1s level, for the metals too. A shift with the hole comes from the cost in total energy of taking an electron from one atom's O 1s, In 3d, Ga 2p or Zn 2p shell and out of the cell, while the valence electrons relax, without spin, and the atoms and the other core electrons are held. That cost less the 1s level's depth is set against its mean over eight O, or two atoms of that metal, drawn at random from the perfect cell, and the difference is added to the initial-state shift. A defect's cell is aligned with the perfect one on the levels of the half of the atoms that lie furthest from the defect. The atoms described are any hydroxyl's O, the nearest metal to any H on metal and, where electrons are trapped, the nearby metal or pair of metals whose spheres gain most s electrons in r²SCAN. Beside an H, those must also match the metals that hold the electrons in our DFT code. If that leaves no O or no metal, the most changed one is added, which is that within 4 Å whose 1s level the defect moves most, up or down. In, Ga and Zn count as bonded to O within 2.65, 2.35 and 2.5 Å, and to H within 2.45, 2.2 and 2.25, and H to O within 1.3.", "film's_making": "The film is modelled by 8 cubic, periodic and stoichiometric cells of 180 atoms, with no surface and no hydrogen of their own. A learned potential cooled each from a melt, at 10 K/ps from 1,900 to 700 K, at no pressure. r²SCAN relaxed the cells to zero pressure, though a cube keeps a shear stress of about 1 GPa, and aged them: it put a vacancy (neutral, and +2) or a proton at each O, or a hydride beside each metal atom, relaxed, undid that and relaxed again, and kept any form that was over 0.04 eV lower with no O–O or metal–metal bond. A wider search can still find lower ones. A sputtered or ALD film isn't made so, and its structure may differ.", "known_errors": "An initial-state shift can have the wrong sign beside a defect: in our first 450 or so defects, r²SCAN's hole added 0.4 to 1.0 eV at a hydroxyl, and took 0.3 to 1.0 eV from a metal with trapped electrons, 0.2 ± 0.1 from a hydride's metal and 0.1 ± 0.2 from an O beside a vacancy. Beside a charged defect that was alone, with no free carriers, the shifts would be roughly 0.2 eV higher for each positive charge and lower for each negative one, which can be 100% of them, and that isn't added. The few drawn atoms leave the zero of the shifts with a hole unsure by about 0.04 eV, or 8% of a shift of 0.5 eV. In five defects' cells, a cutoff of 600 eV or four k-points moved r²SCAN's shifts by at most 0.01 eV, or 2% of their mean size. Between gases, such shifts were within about 5% of those of PySCF with all electrons, though each metal had only two or three gases. No larger cell was tried, and no second code has repeated a film.", "lab_check": "Against hydroxyls' measured O 1s shifts in eight crystalline hydroxides and oxyhydroxides, r²SCAN's were 14% (0.16 eV) off on average, mostly too small, which passes our bar of 25%. LAK's and HSE06's were 12% off. In amorphous InGaZnO₄, ZnGa₂O₄ and ZnAl₂O₄, seven separations of O 1s from a metal's line, less the same in that metal's own oxide, were 92% (0.23 eV) off in r²SCAN, which misses that bar, though the sources themselves scatter by 0.1 to 0.3 eV. The shifts of metal–metal bonds in GaSe and InSe had the right sign and were 33% too small, but are too few for a test. No shift at a vacancy or a hydride was checked.", "series": "XPS shifts: pairs of H in oxygen vacancies in amorphous In–Ga oxide (In:Ga = 2:1)", "cell": {"name": "cell 4, site 80", "atoms_with_no_defect": "In48 Ga24 O108", "side_Å": 13.19, "film's_density_g/cm³": 6.44}, "charge": "+2", "hydrogen_is": "one H on metal and a hydroxyl", "metals_about_the_vacant_site_in_the_perfect_film": "In2Ga", "atoms_within_4_Å_of_the_defect_or_described_below,_by_their_numbers_in_this_cell,_xyz_in_Å": "the vacant site: -0.20 -0.11 0.04; H 179: 0.00 0.00 0.00; H 180: 0.64 -2.09 -1.61; O 81: 1.26 -2.72 -2.01; Ga 65: -0.04 1.51 -0.86; In 17: 1.60 -1.03 0.86; In 33: -1.91 0.12 1.35; O 83: 0.46 -2.79 0.64; Ga 51: 1.99 -3.85 -0.29; O 101: -1.72 1.97 -0.08; In 16: 2.43 -1.50 -3.44; In 37: -0.44 -4.42 -2.52; O 112: 2.64 0.00 -0.74; O 143: -2.77 -1.17 0.05; O 160: 1.14 2.55 0.16; O 147: 0.61 -0.88 -4.31; O 129: 0.14 1.33 -2.65; O 163: -2.01 -3.41 -1.42; O 107: 2.12 0.77 1.98; O 121: -0.84 1.06 2.85; O 132: 3.19 -2.40 0.24; O 154: 0.73 -5.20 -0.90; O 78: -1.66 -1.78 2.48; O 109: -1.36 -3.28 -4.05; In 14: -1.92 -2.96 0.69; In 18: 0.79 2.32 2.59; In 7: 3.19 1.76 0.22; O 86: 4.21 -2.16 -2.52; O 142: 1.26 -5.06 -3.70; O 165: -2.68 0.37 -2.66; Ga 67: -0.53 -2.06 -5.15; In 23: -3.10 -1.61 -1.93; O 177: 3.41 -4.83 -1.07", "atoms": [{"line": "O 1s of atom 81", "is": "a hydroxyl's O", "neighbours_(and_how_many_O_each_metal_has)": "Ga at 2.18 Å (6 O), In at 2.22 Å (5 O), In at 2.45 Å (6 O); H at 0.967 Å", "from_the_defect_Å": 0.97, "in_the_perfect_film": "Ga at 1.92 Å (5 O), In at 2.09 Å (5 O), In at 2.18 Å (6 O)", "moved_from_there_Å": 0.22, "initial-state_shift_in_r²SCAN_eV": 1.06, "of_which_the_change_from_the_perfect_film_eV": 1.51, "shift_with_the_hole_eV": {"r²SCAN": 1.77, "LAK": 1.94, "HSE06": 1.77}}, {"line": "Ga 2p of atom 65", "is": "the nearest metal to an H on metal", "neighbours": "O at 1.80, 1.88 and 1.91 Å; H at 1.74 Å; nearest metal In at 3.21 Å", "from_the_defect_Å": 1.74, "in_the_perfect_film": "O at 1.82, 1.85, 1.91 and 1.92 Å; nearest metal In at 3.16 Å", "moved_from_there_Å": 0.06, "initial-state_shift_in_r²SCAN_eV": 0.68, "of_which_the_change_from_the_perfect_film_eV": 0.65, "shift_with_the_hole_eV": {"r²SCAN": 0.51, "LAK": 0.46, "HSE06": 0.52}}], "other_atoms_within_4_Å": {"columns": "the atom (and its neighbours), its distance from the defect in Å, its initial-state shift in r²SCAN, and the change in that from the perfect film, in eV", "rows": ["In 17 (5 O and 1 H, was 6 O) 2.08 0.64 0.57", "In 33 (5 O and 1 H, was 6 O) 2.17 0.09 0.46", "O 83 (In3Ga) 2.36 0.31 0.34", "Ga 51 (6 O, was 5 O) 2.58 0.25 0.38", "O 101 (In3Ga) 2.58 0.74 0.39", "In 16 (5 O) 2.63 0.29 0.24", "In 37 (6 O) 2.72 0.07 0.23", "O 112 (In3) 2.74 -0.12 0.16", "O 143 (In3) 2.78 -0.02 0.22", "O 160 (In3Ga) 2.80 0.65 0.15", "O 147 (In2Ga) 2.96 0.03 0.09", "O 129 (In2Ga) 2.97 -0.08 0.18", "O 163 (In4) 2.97 0.09 0.01", "O 107 (In3Ga) 3.00 0.75 0.18", "O 121 (In3) 3.11 -0.19 0.21", "O 132 (In3Ga) 3.16 0.09 0.09", "O 154 (In2Ga, was In2Ga2) 3.19 0.25 0.12", "O 78 (In2Ga) 3.29 -0.04 0.11", "O 109 (InGa2) 3.38 -0.14 0.05", "In 14 (6 O) 3.40 -0.22 -0.02", "In 18 (5 O) 3.57 0.59 0.03", "In 7 (5 O) 3.65 0.12 0.04", "O 86 (In2Ga) 3.68 -0.26 0.22", "O 142 (In2Ga, was In3Ga) 3.68 0.07 0.04", "O 165 (In4) 3.70 0.00 -0.01", "Ga 67 (4 O) 3.73 -0.38 -0.01", "In 23 (5 O) 3.79 0.03 0.01", "O 177 (InGa2) 3.93 -0.12 0.16"]}, "initial-state_shifts_in_r²SCAN_of_the_cell's_106_O_other_than_a_hydroxyl's": {"mean_change_from_the_perfect_film_of_the_18_within_4_Å_eV": 0.15, "greatest_eV": {"here": 0.75, "at_the_same_sites_in_the_perfect_film": 0.6}, "number_over_+0.8_eV": {"here": 0, "at_the_same_sites_in_the_perfect_film": 0}}, "rough_addition_to_the_shifts_beside_the_defect_if_it_were_alone,_with_no_background_or_free_carriers,_as_a_point_charge_in_the_film's_calculated_static_permittivity_eV": 0.34, "mean_seconds_for_one_hole_on_16_vCPUs,_with_the_last_two_starting_from_r²SCAN's_orbitals": {"the start in PBEsol": 270, "r²SCAN": 393, "LAK": 736, "HSE06": 2580}, "run_times": ["r²SCAN ground state, with core levels and field gradients, in VASP, 2 runs (180 to 181 atoms): 489 to 1,107 s each on 16 vCPUs (AMD EPYC).", "single points with a core hole in r²SCAN, then LAK, then HSE06, in VASP, 2 runs (181 atoms): 3,503 to 4,459 s each on 16 vCPUs (Intel Xeon).", "LAK ground state, with core levels and field gradients, in VASP (181 atoms): 908 s on 16 vCPUs (Intel Xeon).", "HSE06 ground state, with core levels and field gradients, in VASP (181 atoms): 2,861 s on 16 vCPUs (AMD EPYC)."]}